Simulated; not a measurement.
{"fragment": "Cl", "formula": "Cl", "covered_by": "I*, 6 in the cell, or 5.7 a nm²", "face": "δ-Ni₂Si(100)", "about": "Part of a network of reactions for the thermal atomic layer deposition of Ni2Si on itself. The slab was cut from the crystal at rev-vdW-DF2's lattice (a = 5.016, b = 3.715, c = 7.040 Å), and is 6.9 Å thick, with its lowest 44% of atoms held and Ni outermost. In rev-vdW-DF2 it had the lowest surface energy, by only 1 to 3%, of 57 endings of 9 low-index faces that aren't polar, each in its smallest cell, at chemical potentials midway between those of the film's equilibria with its two neighbouring solids. In rev-vdW-DF2's tests of this slab with Cl, CO and an adatom, a finer k-mesh than the energies' moved an energy of adsorption by up to 0.007 eV (0.5%), a wider cell (where the site was the same) by 0.009 eV (0.7%), and more held layers by 0.07 eV (5.0%), where the percentages are of those energies' mean size. The film is taken to be this form of the crystal, though it may grow in another, or be amorphous.", "method": "Plane-wave PAW DFT in our DFT code. rev-vdW-DF2 made the structures and vibrations, from starts that learned potentials proposed, and r²SCAN+rVV10, optB88-vdW and RPBE are single points on those structures. optB88-vdW is close kin to rev-vdW-DF2, so their agreement shows little. RPBE has no dispersion, so it binds large fragments too weakly, to the slab and to each other. A star marks what is adsorbed. Energies are electronic, with no zero-point energy unless they say so. PET-MAD ran with D3 dispersion. The slab is Ni48Si24, with its lowest 32 atoms held, in a cell of 1.05 nm² by 22.5 Å, with a dipole correction. Its k-mesh is 2×2 shifted for structures and 3×3 for energies, which are extrapolated from a Gaussian smearing of 0.2 eV. Each energy had a search for lower electronic states. rev-vdW-DF2's also tested for a magnet, and the other methods have spin only where it found one. In a bond or a structure the slab's atoms are marked (s) and the layer's (l), and z is from the slab's highest atom under the layer alone. Atoms count as bonded within 1.22 times the sum of their covalent radii plus 0.1 Å, and hollows of different stacking aren't told apart. Wavenumbers are with the slab held still, so by the reduced mass the stretch of a bond to one of its atoms is too low, by up to about half where that atom is much the lighter. The layer is held still too, so the stretch of a heavy atom's bond to one of its light atoms can be several times too low. The layer's copies are spectators, and whatever the equation names is added to them. Every structure has that same count, which stay whole on the slab but are arranged anew, and its energy is taken against the layer alone, as its own search arranged it, which needn't be the lowest way. What is added can squeeze the spectators into the rest of a small cell, which can cost more than on a wide face at this coverage. Only a metal atom that is added, bare or in a complex, may bond to spectators, and not if one of its ligands is their like. Any other bond to one counts as another species, and so as another step. Whether such a layer would form, or last at a process's temperature, isn't tested here.", "the_layer_alone_in_rev-vdW-DF2": {"copies_by_their_bonds": {"I to 1 Ni and 1 Si": 4, "I to 2 Ni": 2}}, "known_errors": ["Against 9 binding energies of H, O and small molecules on Ru, Rh and Ir, derived from measurements, the mean absolute error was 0.33 eV (29% of the mean size) in rev-vdW-DF2, 0.49 (43%) in r²SCAN+rVV10, 0.33 (29%) in optB88-vdW and 0.29 (25%) in RPBE. In rev-vdW-DF2, all of them were too strong. RPBE's error is mostly that of NH₃ and two alkanes, which it binds too weakly or not at all. In rev-vdW-DF2, 7 differences between them of over 0.2 eV (0.61 on average) were 25% off, and 100% had the right sign. So rev-vdW-DF2 missed our pass mark (0.2 eV and 25%, with differences under 50% off and 85% right in sign). Trends between faces are barely tested. No measured case had a halogen, a precursor or a large ligand, or was on Mo or a compound.", "That check is of clean faces. Among spectators only two values were checked, water's binding among O on Ru and CO's barrier to burning among O on Rh (with 0.44 of a layer, against the measured 0.5), and the mean absolute error was 0.18 eV (20% of the mean size) in rev-vdW-DF2, 0.33 (37%) in r²SCAN+rVV10, 0.18 (21%) in optB88-vdW and 0.27 (30%) in RPBE. These are too few for a pass.", "A lower arrangement may exist. A fragment that is no step's reactant has seldom had such a start.", "Of 161 random states and tops on covered faces, a search twice as long from another seed found one lower by over 0.1 eV for 29 (18%), by 1.12 eV at most, and only a higher one for 25. It found one for 1 of the 2 that had none.", "In 14 random cases with no spin in the narrower cells, VASP's r²SCAN+rVV10 gave the saddles' heights over their two ends within 0.008 eV of this program's on average (1.0% of their mean size), and 0.04 eV at worst."], "search": "The learned potential PET-MAD relaxed 64 starts, and then 32 changes to the lowest. Some were set aside, as it bonded to a spectator (7 starts). Another learned potential relaxed the lowest again. DFT relaxed 4 of the proposed structures.", "reaction": "Cl(g) → Cl*", "its_energy_eV": {"covered": {"rev-vdW-DF2": -3.21, "r²SCAN+rVV10": -3.45, "optB88-vdW": -3.03, "RPBE": -2.27, "range": "1.18 eV, 39% of their mean size (0.42 eV without RPBE)", "signs": "agree"}, "clean": {"rev-vdW-DF2": -3.56, "r²SCAN+rVV10": -3.69, "optB88-vdW": -3.51, "RPBE": -3.08}}, "rise_from_the_clean_face_eV": {"rev-vdW-DF2": 0.35, "r²SCAN+rVV10": 0.24, "optB88-vdW": 0.47, "RPBE": 0.81, "range": "0.57 eV, 122% of their mean size (0.23 eV without RPBE)", "signs": "agree"}, "in_rev-vdW-DF2": {"bonded": "Cl to 1 Ni and 1 Si", "bonded_on_the_clean_face": "Cl to 2 Ni", "bonds_to_the_slab_Å": {"Cl1–Si(s)": [2.26], "Cl1–Ni(s)": [2.28]}, "bader_charge_e": -0.61, "work_function_eV": {"the_layer_alone": 5.16, "with_it": 5.01}, "wavenumbers_cm-1": "104 158 247", "to_the_nearest_spectators_Å": ["Cl1–I(l) 3.67", "Cl1–I(l) 3.75", "Cl1–I(l) 3.87"], "structure_Å": "Cl1 0.00 0.00 1.25; Si(s) 0.78 0.90 -0.68; Ni(s) -0.82 -0.80 -0.73; I(l) 3.48 1.00 1.86; I(l) -2.82 2.43 1.68; I(l) 0.91 3.72 1.86"}, "run_times": ["a search for a fragment's layers with the learned potential PET-MAD (82 atoms): 1,012 s on 16 vCPUs (AMD EPYC).", "anneals by molecular dynamics, and relaxations with a learned potential, and not DFT (78 atoms): 115 s on one shared H100.", "relaxations with a learned potential, and not DFT, 2 runs (78 to 79 atoms): 1 s each on one shared H100.", "rev-vdW-DF2 relaxation of a slab in our DFT code, 9 runs (78 to 79 atoms): 58 to 174 s each on 16 vCPUs (AMD EPYC, Intel Xeon).", "rev-vdW-DF2 single point on a slab in our DFT code, with a search for lower electronic states, 3 runs (78 to 79 atoms): 29 to 365 s each on 16 vCPUs (AMD EPYC, Intel Xeon).", "a search for a fragment's poses with the learned potential PET-MAD (73 atoms): 44 s on 16 vCPUs (AMD EPYC).", "a search for a fragment's poses among spectators with the learned potential PET-MAD (79 atoms): 148 s on 16 vCPUs (AMD EPYC).", "r²SCAN+rVV10 single point on a slab in our DFT code, with a search for lower electronic states, 2 runs (78 to 79 atoms): 129 to 155 s each on 16 vCPUs (AMD EPYC).", "optB88-vdW single point on a slab in our DFT code, with a search for lower electronic states, 2 runs (78 to 79 atoms): 57 to 72 s each on 16 vCPUs (AMD EPYC, Intel Xeon).", "RPBE single point on a slab in our DFT code, with a search for lower electronic states, 2 runs (78 to 79 atoms): 39 to 60 s each on 16 vCPUs (AMD EPYC).", "rev-vdW-DF2 force constants of an adsorbate by finite differences in our DFT code (79 atoms): 170 s on 16 vCPUs (Intel Xeon)."]}